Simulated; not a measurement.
{"formula": "PrBr3", "space_group": "P6_3/m", "property": "band gap", "method": {"name": "HSE06, without phonons or spin–orbit coupling", "program": "our DFT code", "known_error": "In our tests on ten ionic halides to which it gave 4 to 6 eV, HSE06 was 1.1 to 2.6 eV narrower than the measured band gap."}, "notes": ["Real 4f levels can lie within the gap, and absorb light below it.", "The remaining notes are on the crystal's structure and ground state.", "Pr is calculated as trivalent, with its 4f electrons held in the core, so their moment and levels are left out. Its PAW file is pslibrary's, regenerated with an added f projector that was set by agreement with VASP."], "caution": "The crystal's structure or ground state is in some doubt; see the notes after the results.", "structure": {"cell": {"a": 7.938, "c": 4.435}, "sites": [["Pr", "2c", "1/3", "2/3", 0.25], ["Br", "6h", 0.3842, 0.0859, 0.25]], "relaxed_in": "r²SCAN+rVV10", "starting_structure": "a measured one from the Crystallography Open Database"}, "values": {"band_gap_eV": 4.5, "gap_type": "direct", "valence_top_at": "Γ", "conduction_bottom_at": "Γ", "least_direct_gap_eV": 4.5}, "ground_state": {"method": "r²SCAN+rVV10", "program": "our DFT code", "energy_above_hull_meV_per_atom": 0, "band_gap_eV": 3.86, "magnetic_order_without_4f_moments": "none"}, "notes_on_the_results": {"notes": ["The remaining notes are on the crystal's structure and ground state.", "Only estimates put some other structures of this formula higher, so one may still be lower. They rest partly on a stored DFT result in VASP's r²SCAN, shifted by a fit to the scale of our DFT code's r²SCAN+rVV10, and partly on a structure that a learned potential relaxed, and DFT didn't."]}, "run_times": {"this_property": ["Our DFT code, HSE06 single point with band energies (8 atoms, 45 k-points, bands at 3 k-points): 33 s on 16 vCPUs (AMD EPYC)."]}}